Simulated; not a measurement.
{"formula": "K3Na3MgCl8", "space_group": "R-3m", "property": "orbital make-up of the electronic states", "method": {"name": "r²SCAN+rVV10, with Löwdin's projections of the states", "program": "our DFT code", "known_error": "In our tests on 61 crystals, our DFT code and VASP agreed within 0.05 eV on a centre and 1 point on a share nine times in ten, but another choice of orbitals often changes a share by 10 to 60% of itself, and typically moves a centre by 0.1 eV, or by 0.3 for an early metal's d and 0.7 for a metal's p."}, "notes": ["Our DFT code projects the states on free atoms' orbitals, made orthogonal by Löwdin's method, and our own script averages over energy, so counts and shares are approximate.", "A shell's centre is the mean energy of the middle 80% of its filled states, over all its element's atoms, and its marks are the means around their 10% and 90% points. Its count includes its share of the bonds, so a formally empty shell has one too.", "Energies are from the valence-band top, and states are counted down to −17 eV. A shell may have gaps between its marks, so its centre is a mean and needn't be a level. Weight in a distant band can pull a mark far out, and the centre too.", "The shares of the highest filled and the lowest empty state are means over any states that are degenerate with them. Those within 0.3 eV can differ, since a flatter band nearby can outweigh that state.", "The remaining notes are on the crystal's structure and ground state.", "The gap of a halide in r²SCAN+rVV10 is typically 25 to 35% too narrow, by our tests."], "caution": "Some of these results are doubtful; see the notes after them.", "structure": {"cell": {"a": 8.043, "c": 21.244}, "sites": [["K", "9d", 0.5, 0, 0.5], ["Na", "9e", 0.5, 0, 0], ["Mg", "3a", 0, 0, 0], ["Cl", "6c", 0, 0, 0.2603], ["Cl", "18h", 0.1512, 0.8488, 0.067]], "relaxed_in": "r²SCAN+rVV10", "starting_structure": "a calculated one from the Alexandria database"}, "values": {"filled_shells": {"K 3p": {"electrons_per_atom": 6.0, "centre_eV": -10.97, "lower_mark_eV": -11.1, "upper_mark_eV": -10.8}, "Cl 3p": {"electrons_per_atom": 5.8, "centre_eV": -0.77, "lower_mark_eV": -1.7, "upper_mark_eV": -0.2}}, "shares_within_0.3_eV_of_the_valence_band_top_percent": {"Cl 3p": 99, "the rest": 1}, "shares_within_0.3_eV_of_the_conduction_band_bottom_percent": {"Cl 3p": 3, "the rest": 97}, "shares_of_the_highest_filled_state_percent": {"Cl 3p": 99, "the rest": 1}, "shares_of_the_lowest_empty_state_percent": {"Cl 3p": 1, "the rest": 99}}, "ground_state": {"method": "r²SCAN+rVV10", "program": "our DFT code", "energy_above_hull_meV_per_atom": 35, "magnetic_order": "none"}, "notes_on_the_results": {"notes": ["The highest energy at which K 3p holds most of the states is −10.77 eV, and the next band begins 8.20 eV above that.", "The rest of the states lies in shells that aren't named, such as most elements' outer s, or in no orbital, as between the atoms. At the conduction-band bottom it is so large that the named shells are a poor description. Most metals' empty p shells aren't projected on, so their neighbours' counts and shares take in part of that weight."]}, "run_times": {"this_property": ["Our DFT code, r²SCAN+rVV10 single point with density of states (15 atoms, 4×4×4 k-mesh, 9×9×9 k-mesh for the density of states): 19 s on 16 vCPUs (Intel Xeon)."]}}